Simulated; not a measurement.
{"formula": "Sn6SiO8", "space_group": "F-43m", "property": "second-order optical susceptibility", "method": {"name": "r²SCAN perturbation theory to third order, for the electrons at low frequency with the ions held", "program": "The DFT code, with our own scripts for the figures over directions", "known_error": "In our tests on 17 crystals with gaps over 1.5 eV in r²SCAN, a main entry was typically 15% from the one measured with infrared light and at worst 3 times it, in NaNO₂, and small entries were far rougher."}, "notes": ["The response has local fields but no excitons, and keeps r²SCAN's own gap, which is about 1.8 eV on its k-mesh, though a mesh can miss the band edges.", "d is half of χ⁽²⁾, in Voigt's notation with x, y and z along a, b and c. Symmetry, and Kleinman's at low frequency, gives the entries that aren't listed, and all change sign in the inverted crystal.", "A powder's d is Kurtz and Perry's root mean square over orientations, which ignores phase matching. The largest d is a size, without its sign.", "A direction in square brackets is a lattice vector's.", "The values leave out spin–orbit coupling.", "The remaining notes are on the crystal's structure and ground state.", "The gap in r²SCAN is typically 20 to 30% too narrow, by our tests."], "caution": "Some of these results are doubtful; see the notes after them.", "structure": {"cell": {"a": 10.359}, "sites": [["Sn", "24f", 0.241, 0, 0], ["Si", "4c", 0.25, 0.25, 0.25], ["O", "16e", 0.158, 0.158, 0.158], ["O", "16e", 0.8965, 0.8965, 0.8965]], "relaxed_in": "r²SCAN", "starting_structure": "a calculated one from the Open Quantum Materials Database"}, "values": {"powder_d_pm_per_V": 8.09, "largest_d_with_pump_and_harmonic_polarised_alike_pm_per_V": 11.1, "light_polarised_for_that_d": "along [111]", "d_pm_per_V": {"d14": -9.57}, "refractive_index": 2.24, "miller_ratio_pm_per_V": 0.125}, "ground_state": {"method": "r²SCAN", "program": "dft", "energy_above_hull_meV_per_atom": 54, "magnetic_order": "none"}, "notes_on_the_results": {"notes": ["Miller's ratio is the powder's d over the cube of the mean linear susceptibility. The run bounds its own numerical error at 0.09 pm/V in an entry of d.", "A vibration at Γ is imaginary, at 89i cm⁻¹, so in r²SCAN the crystal would distort, unless zero-point motion or heat holds it. The values are for the structure as it stands.", "The remaining notes are on the crystal's structure and ground state.", "Another structure of this formula, a measured one (COD 9010609) in space group P6_3mc, lies 9 meV per atom below the crystal."]}, "run_times": {"this_property": ["r²SCAN DFPT Raman tensors and χ⁽²⁾ with their ground state (15 atoms, 4×4×4 k-mesh, 6×6×6 k-mesh for the field's response in a reduced basis): 28 min on 16 vCPUs (Intel Xeon)."]}}